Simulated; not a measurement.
{"material": "amorphous Ca₀.₅Si₀.₅O₁.₂₉N₀.₁₄ on 4H-SiC", "family": "amorphous insulators on GaN and silicon carbide", "design": {"channel": "4H-SiC", "host": "Si", "guest": "Ca", "share": 0.5, "nitrogen": 0.1}, "what": "one periodic stack of amorphous Ca₀.₅Si₀.₅O₁.₂₉N₀.₁₄ and 4H-SiC(0001), with two interfaces", "formula": "Ca23C120H24N8O69Si143", "method": "Quenched from the melt with the learned potential PET-MAD, and partly relaxed in r²SCAN with the channel's inner planes held. The barriers use this stack's line-up, HSE06 edges for the channel, and dielectric-dependent PBE0 edges for the vibrating glass. The channel is two mirrored halves, whose backs are capped with hydrogen and face each other across a gap.", "check_against_measurements": {"summary": "Barriers for holes were compared with 18 photoemission values from three groups, mostly of simple oxides on GaN. A change of insulator within one group's values was 0.63 eV off, against 1.03 eV for predicting no change, but among the metal oxides alone it was hardly better than predicting no change. Barriers for electrons failed the same check (1.6 eV off, no better than no change), and oxynitrides, the interface's own dipole and the other properties are unchecked.", "properties": {"barrier for holes": {"bar": "missed, with an error in a change of 0.63 eV, where 0.5 was allowed and predicting no change gives 1.03", "least_change_taken_as_resolved": "0.65 eV"}}, "failed": {"barrier for electrons": "an error in a change of 1.63 eV, against a bar of 0.50 and 1.60 for predicting no change"}}, "known_limit": "Against 12 measured cases on GaN and SiC, ten of this method's conduction edges were within about 0.8 eV, as often high as low. MgO's was about 3 eV too low, and that of an oxide of Al and Ti 1.5 eV too high. So a change in the barrier for electrons between insulators was no better than predicting none.", "caveats": ["By our own rule, a cell is partly crystallised if its cations' strongest Bragg peak is over half a perfect crystal's. Glassy ones have 0.15 to 0.4 of it, and some lie between.", "The hybrid's gaps of these glasses can miss those of real films by about 2 eV either way. Silica's is 9.9 eV against a measured 8.9 (Afanas'ev and Stesmans, 2000), and MgO's barriers on GaN are 2.3 eV for holes and 0.1 for electrons, against a measured 1.2 and 2.8 (Supardan and colleagues, 2019)."], "against_photoemission": "This very pair wasn't compared. In the check's SiO₂ on 4H-SiC, the insulator's conduction edge over the channel's valence edge is 0.13 eV above one group's measured value, and the barrier for holes is 0.88 eV above one group's measured value. Nitrogen moves the valence edge, and this design may miss by another amount.", "quench_ps": 13.8, "partly_crystallised": false, "strongest_bragg_peak_of_the_cations": 0.169, "barriers_ev": {"electrons": 1.098, "holes": 2.449}, "r2scan_gap_at_one_k_point_ev": 2.287, "largest_force_left_ev_angstrom": 0.228, "structure_from_learned_potential": {"lattice_angstrom": [[9.228, 5.328, 0.0], [-9.228, 5.328, 0.0], [0.0, 0.0, 48.109]], "sites_fractional": [["Si", 0.9789, 0.4813, 0.5679], ["Si", 0.1643, 0.8321, 0.5731], ["Si", 0.0037, 0.0058, 0.5698], ["Si", 0.1728, 0.3357, 0.5669], ["Si", 0.3349, 0.664, 0.5737], ["Si", 0.3363, 0.1657, 0.5698], ["Si", 0.5091, 0.4981, 0.5723], ["Si", 0.6725, 0.8482, 0.5716], ["Si", 0.5006, 0.0018, 0.5717], ["Si", 0.6888, 0.3314, 0.5678], ["Si", 0.8341, 0.6688, 0.5702], ["Si", 0.8365, 0.1888, 0.5675], ["C", 0.1604, 0.6594, 0.5605], ["C", 0.332, 0.9971, 0.558], ["C", 0.1719, 0.1681, 0.5556], ["C", 0.3411, 0.5019, 0.5577], ["C", 0.4977, 0.8336, 0.5584], ["C", 0.5095, 0.3308, 0.5587], ["C", 0.6685, 0.6733, 0.5581], ["C", 0.8395, 0.013, 0.5579], ["C", 0.6621, 0.1594, 0.5542], ["C", 0.8327, 0.5054, 0.5539], ["C", 0.0015, 0.8372, 0.5578], ["C", 0.0089, 0.3366, 0.554], ["Si", 0.1655, 0.6653, 0.5187], ["Si", 0.3329, 0.9992, 0.5181], ["Si", 0.1674, 0.1663, 0.5168], ["Si", 0.3357, 0.5016, 0.518], ["Si", 0.4991, 0.8329, 0.5185], ["Si", 0.5021, 0.333, 0.518], ["Si", 0.6664, 0.668, 0.5184], ["Si", 0.8341, 0.0022, 0.5178], ["Si", 0.6649, 0.1645, 0.5161], ["Si", 0.833, 0.5013, 0.5159], ["Si", 0.0005, 0.8341, 0.518], ["Si", 0.0015, 0.3338, 0.5157], ["C", 0.1667, 0.5, 0.5043], ["C", 0.3333, 0.8333, 0.5043], ["C", 0.1667, 1.0, 0.5043], ["C", 0.3333, 0.3333, 0.5043], ["C", 0.5, 0.6667, 0.5043], ["C", 0.5, 0.1667, 0.5043], ["C", 0.6667, 0.5, 0.5043], ["C", 0.8333, 0.8333, 0.5043], ["C", 0.6667, 1.0, 0.5043], ["C", 0.8333, 0.3333, 0.5043], ["C", 0.0, 0.6667, 0.5043], ["C", 0.0, 0.1667, 0.5043], ["Si", 0.1667, 0.5, 0.465], ["Si", 0.3333, 0.8333, 0.465], ["Si", 0.1667, 1.0, 0.465], ["Si", 0.3333, 0.3333, 0.465], ["Si", 0.5, 0.6667, 0.465], ["Si", 0.5, 0.1667, 0.465], ["Si", 0.6667, 0.5, 0.465], ["Si", 0.8333, 0.8333, 0.465], ["Si", 0.6667, 1.0, 0.465], ["Si", 0.8333, 0.3333, 0.465], ["Si", 0.0, 0.6667, 0.465], ["Si", 0.0, 0.1667, 0.465], ["C", 0.1667, 0.6667, 0.4518], ["C", 0.3333, 0.0, 0.4518], ["C", 0.1667, 0.1667, 0.4518], ["C", 0.3333, 0.5, 0.4518], ["C", 0.5, 0.8333, 0.4518], ["C", 0.5, 0.3333, 0.4518], ["C", 0.6667, 0.6667, 0.4518], ["C", 0.8333, 0.0, 0.4518], ["C", 0.6667, 0.1667, 0.4518], ["C", 0.8333, 0.5, 0.4518], ["C", 0.0, 0.8333, 0.4518], ["C", 0.0, 0.3333, 0.4518], ["Si", 0.1667, 0.6667, 0.4126], ["Si", 0.3333, 0.0, 0.4126], ["Si", 0.1667, 0.1667, 0.4126], ["Si", 0.3333, 0.5, 0.4126], ["Si", 0.5, 0.8333, 0.4126], ["Si", 0.5, 0.3333, 0.4126], ["Si", 0.6667, 0.6667, 0.4126], ["Si", 0.8333, 0.0, 0.4126], ["Si", 0.6667, 0.1667, 0.4126], ["Si", 0.8333, 0.5, 0.4126], ["Si", 0.0, 0.8333, 0.4126], ["Si", 0.0, 0.3333, 0.4126], ["C", 1.0, 0.5, 0.3996], ["C", 0.1667, 0.8333, 0.3996], ["C", 0.0, 0.0, 0.3996], ["C", 0.1667, 0.3333, 0.3996], ["C", 0.3333, 0.6667, 0.3996], ["C", 0.3333, 0.1667, 0.3996], ["C", 0.5, 0.5, 0.3996], ["C", 0.6667, 0.8333, 0.3996], ["C", 0.5, 1.0, 0.3996], ["C", 0.6667, 0.3333, 0.3996], ["C", 0.8333, 0.6667, 0.3996], ["C", 0.8333, 0.1667, 0.3996], ["Si", 1.0, 0.5, 0.3603], ["Si", 0.1667, 0.8333, 0.3603], ["Si", 0.0, 0.0, 0.3603], ["Si", 0.1667, 0.3333, 0.3603], ["Si", 0.3333, 0.6667, 0.3603], ["Si", 0.3333, 0.1667, 0.3603], ["Si", 0.5, 0.5, 0.3603], ["Si", 0.6667, 0.8333, 0.3603], ["Si", 0.5, 1.0, 0.3603], ["Si", 0.6667, 0.3333, 0.3603], ["Si", 0.8333, 0.6667, 0.3603], ["Si", 0.8333, 0.1667, 0.3603], ["C", 0.1667, 0.6667, 0.3472], ["C", 0.3333, 0.0, 0.3472], ["C", 0.1667, 0.1667, 0.3472], ["C", 0.3333, 0.5, 0.3472], ["C", 0.5, 0.8333, 0.3472], ["C", 0.5, 0.3333, 0.3472], ["C", 0.6667, 0.6667, 0.3472], ["C", 0.8333, 0.0, 0.3472], ["C", 0.6667, 0.1667, 0.3472], ["C", 0.8333, 0.5, 0.3472], ["C", 0.0, 0.8333, 0.3472], ["C", 0.0, 0.3333, 0.3472], ["H", 0.1667, 0.6667, 0.3249], ["H", 0.3333, 0.0, 0.3249], ["H", 0.1667, 0.1667, 0.3249], ["H", 0.3333, 0.5, 0.3249], ["H", 0.5, 0.8333, 0.3249], ["H", 0.5, 0.3333, 0.3249], ["H", 0.6667, 0.6667, 0.3249], ["H", 0.8333, 0.0, 0.3249], ["H", 0.6667, 0.1667, 0.3249], ["H", 0.8333, 0.5, 0.3249], ["H", 0.0, 0.8333, 0.3249], ["H", 0.0, 0.3333, 0.3249], ["Si", 0.9982, 0.4979, 0.0015], ["Si", 0.1566, 0.8289, 0.0007], ["Si", 0.0009, 0.0088, 0.0006], ["Si", 0.1653, 0.3378, 0.003], ["Si", 0.3316, 0.6703, 0.0021], ["Si", 0.3281, 0.1687, 0.0002], ["Si", 0.4969, 0.5049, 0.9997], ["Si", 0.661, 0.8351, 0.0001], ["Si", 0.4935, 0.0039, 0.9986], ["Si", 0.6738, 0.3413, 0.9983], ["Si", 0.8331, 0.6767, 0.0008], ["Si", 0.8276, 0.1643, 0.9979], ["C", 0.1638, 0.6669, 0.0135], ["C", 0.3256, 0.9998, 0.0124], ["C", 0.1666, 0.1708, 0.0148], ["C", 0.3331, 0.5038, 0.0144], ["C", 0.4979, 0.8392, 0.0134], ["C", 0.5007, 0.3365, 0.0104], ["C", 0.6634, 0.6688, 0.0131], ["C", 0.8299, 0.9997, 0.0122], ["C", 0.6639, 0.1702, 0.0119], ["C", 0.8342, 0.5071, 0.013], ["C", 0.9985, 0.84, 0.0138], ["C", 0.9948, 0.3306, 0.0137], ["Si", 0.1663, 0.6667, 0.0528], ["Si", 0.3319, 0.9999, 0.0521], ["Si", 0.1666, 0.1668, 0.0532], ["Si", 0.3338, 0.5008, 0.0531], ["Si", 0.5002, 0.8351, 0.0524], ["Si", 0.5005, 0.3339, 0.0516], ["Si", 0.666, 0.667, 0.0524], ["Si", 0.8325, 0.9999, 0.052], ["Si", 0.6664, 0.1674, 0.0515], ["Si", 0.8331, 0.5009, 0.0523], ["Si", 0.9999, 0.8348, 0.0527], ["Si", 0.9983, 0.3322, 0.0526], ["C", 0.1667, 0.5, 0.0653], ["C", 0.3333, 0.8333, 0.0653], ["C", 0.1667, 1.0, 0.0653], ["C", 0.3333, 0.3333, 0.0653], ["C", 0.5, 0.6667, 0.0653], ["C", 0.5, 0.1667, 0.0653], ["C", 0.6667, 0.5, 0.0653], ["C", 0.8333, 0.8333, 0.0653], ["C", 0.6667, 1.0, 0.0653], ["C", 0.8333, 0.3333, 0.0653], ["C", 0.0, 0.6667, 0.0653], ["C", 0.0, 0.1667, 0.0653], ["Si", 0.1667, 0.5, 0.1047], ["Si", 0.3333, 0.8333, 0.1047], ["Si", 0.1667, 1.0, 0.1047], ["Si", 0.3333, 0.3333, 0.1047], ["Si", 0.5, 0.6667, 0.1047], ["Si", 0.5, 0.1667, 0.1047], ["Si", 0.6667, 0.5, 0.1047], ["Si", 0.8333, 0.8333, 0.1047], ["Si", 0.6667, 1.0, 0.1047], ["Si", 0.8333, 0.3333, 0.1047], ["Si", 0.0, 0.6667, 0.1047], ["Si", 0.0, 0.1667, 0.1047], ["C", 0.1667, 0.6667, 0.1178], ["C", 0.3333, 0.0, 0.1178], ["C", 0.1667, 0.1667, 0.1178], ["C", 0.3333, 0.5, 0.1178], ["C", 0.5, 0.8333, 0.1178], ["C", 0.5, 0.3333, 0.1178], ["C", 0.6667, 0.6667, 0.1178], ["C", 0.8333, 0.0, 0.1178], ["C", 0.6667, 0.1667, 0.1178], ["C", 0.8333, 0.5, 0.1178], ["C", 0.0, 0.8333, 0.1178], ["C", 0.0, 0.3333, 0.1178], ["Si", 0.1667, 0.6667, 0.157], ["Si", 0.3333, 0.0, 0.157], ["Si", 0.1667, 0.1667, 0.157], ["Si", 0.3333, 0.5, 0.157], ["Si", 0.5, 0.8333, 0.157], ["Si", 0.5, 0.3333, 0.157], ["Si", 0.6667, 0.6667, 0.157], ["Si", 0.8333, 0.0, 0.157], ["Si", 0.6667, 0.1667, 0.157], ["Si", 0.8333, 0.5, 0.157], ["Si", 0.0, 0.8333, 0.157], ["Si", 0.0, 0.3333, 0.157], ["C", 1.0, 0.5, 0.17], ["C", 0.1667, 0.8333, 0.17], ["C", 0.0, 0.0, 0.17], ["C", 0.1667, 0.3333, 0.17], ["C", 0.3333, 0.6667, 0.17], ["C", 0.3333, 0.1667, 0.17], ["C", 0.5, 0.5, 0.17], ["C", 0.6667, 0.8333, 0.17], ["C", 0.5, 1.0, 0.17], ["C", 0.6667, 0.3333, 0.17], ["C", 0.8333, 0.6667, 0.17], ["C", 0.8333, 0.1667, 0.17], ["Si", 1.0, 0.5, 0.2093], ["Si", 0.1667, 0.8333, 0.2093], ["Si", 0.0, 0.0, 0.2093], ["Si", 0.1667, 0.3333, 0.2093], ["Si", 0.3333, 0.6667, 0.2093], ["Si", 0.3333, 0.1667, 0.2093], ["Si", 0.5, 0.5, 0.2093], ["Si", 0.6667, 0.8333, 0.2093], ["Si", 0.5, 1.0, 0.2093], ["Si", 0.6667, 0.3333, 0.2093], ["Si", 0.8333, 0.6667, 0.2093], ["Si", 0.8333, 0.1667, 0.2093], ["C", 0.1667, 0.6667, 0.2225], ["C", 0.3333, 0.0, 0.2225], ["C", 0.1667, 0.1667, 0.2225], ["C", 0.3333, 0.5, 0.2225], ["C", 0.5, 0.8333, 0.2225], ["C", 0.5, 0.3333, 0.2225], ["C", 0.6667, 0.6667, 0.2225], ["C", 0.8333, 0.0, 0.2225], ["C", 0.6667, 0.1667, 0.2225], ["C", 0.8333, 0.5, 0.2225], ["C", 0.0, 0.8333, 0.2225], ["C", 0.0, 0.3333, 0.2225], ["H", 0.1667, 0.6667, 0.2447], ["H", 0.3333, 0.0, 0.2447], ["H", 0.1667, 0.1667, 0.2447], ["H", 0.3333, 0.5, 0.2447], ["H", 0.5, 0.8333, 0.2447], ["H", 0.5, 0.3333, 0.2447], ["H", 0.6667, 0.6667, 0.2447], ["H", 0.8333, 0.0, 0.2447], ["H", 0.6667, 0.1667, 0.2447], ["H", 0.8333, 0.5, 0.2447], ["H", 0.0, 0.8333, 0.2447], ["H", 0.0, 0.3333, 0.2447], ["O", 0.1693, 0.8398, 0.6068], ["O", 0.3702, 0.943, 0.7888], ["Si", 0.392, 0.7869, 0.8439], ["O", 0.5904, 0.9113, 0.7699], ["O", 0.8174, 0.1519, 0.9649], ["O", 0.636, 0.3947, 0.8215], ["Ca", 0.5636, 0.6834, 0.6269], ["O", 0.4722, 0.9754, 0.8542], ["O", 0.9187, 0.5905, 0.9293], ["O", 0.0252, 0.0429, 0.9665], ["Ca", 0.2085, 0.039, 0.769], ["O", 0.4519, 0.1279, 0.9], ["Si", 0.6872, 0.5226, 0.7179], ["O", 0.7301, 0.6025, 0.749], ["O", 0.0925, 0.4296, 0.7229], ["Ca", 0.5863, 0.7059, 0.7474], ["Ca", 0.6287, 0.3919, 0.7708], ["O", 0.5157, 0.0317, 0.6052], ["Ca", 0.9675, 0.7361, 0.7368], ["Si", 0.9012, 0.8088, 0.8099], ["Si", 0.1666, 0.0483, 0.8418], ["O", 0.8496, 0.8781, 0.6995], ["O", 0.0142, 0.8201, 0.7858], ["O", 0.6219, 0.6196, 0.7035], ["Si", 0.6552, 0.8989, 0.8008], ["N", 0.8349, 0.3304, 0.5935], ["O", 0.187, 0.2115, 0.6477], ["O", 0.4574, 0.4982, 0.7793], ["O", 0.9571, 0.5468, 0.6473], ["Ca", 0.7226, 0.4586, 0.6326], ["O", 0.1577, 0.2195, 0.9217], ["Si", 0.1033, 0.2753, 0.6673], ["O", 0.6011, 0.8021, 0.67], ["O", 0.0892, 0.4634, 0.8852], ["O", 0.3358, 0.4581, 0.847], ["O", 0.8379, 0.5518, 0.7053], ["Si", 0.4841, 0.6714, 0.9544], ["O", 0.4902, 0.5285, 0.9654], ["Ca", 0.8743, 0.2505, 0.788], ["Ca", 0.1634, 0.7079, 0.7945], ["N", 0.2196, 0.7129, 0.8399], ["O", 0.9516, 0.2449, 0.6533], ["O", 0.3426, 0.6676, 0.9681], ["Ca", 0.8962, 0.4028, 0.6823], ["O", 0.6873, 0.8822, 0.6046], ["Si", 0.7145, 0.7536, 0.6806], ["O", 0.1545, 0.1889, 0.8528], ["N", 0.3293, 0.841, 0.9019], ["O", 0.7288, 0.0555, 0.8159], ["Ca", 0.2766, 0.4352, 0.894], ["Ca", 0.5006, 0.1354, 0.8195], ["O", 0.8381, 0.3203, 0.9223], ["Ca", 0.5014, 0.1622, 0.6956], ["Si", 0.8132, 0.488, 0.8244], ["Si", 0.2854, 0.4173, 0.774], ["O", 0.9979, 0.9298, 0.8343], ["O", 0.707, 0.3645, 0.964], ["Ca", 0.9082, 0.1539, 0.9213], ["O", 0.1997, 0.3116, 0.8002], ["Ca", 0.0895, 0.6846, 0.88], ["O", 0.0881, 0.9529, 0.6714], ["N", 0.1829, 0.7232, 0.7361], ["Ca", 0.9842, 0.7689, 0.6398], ["Si", 0.9793, 0.7474, 0.9449], ["O", 0.9931, 0.4833, 0.9679], ["Ca", 0.2812, 0.9788, 0.9358], ["Si", 0.2182, 0.5856, 0.7367], ["Si", 0.0768, 0.266, 0.7298], ["Si", 0.3086, 0.8689, 0.7163], ["Ca", 0.7129, 0.9915, 0.8606], ["N", 0.4325, 0.01, 0.7351], ["O", 0.1246, 0.8018, 0.9667], ["O", 0.3767, 0.6383, 0.7243], ["Si", 0.0318, 0.9984, 0.6979], ["O", 0.5194, 0.4848, 0.6056], ["O", 0.3041, 0.1719, 0.9654], ["O", 0.2249, 0.5343, 0.7702], ["O", 0.5062, 0.7909, 0.8197], ["Si", 0.5012, 0.0085, 0.7661], ["O", 0.5691, 0.3561, 0.7236], ["Ca", 0.6191, 0.1378, 0.9315], ["O", 0.2754, 0.1024, 0.816], ["O", 0.4545, 0.669, 0.921], ["Si", 0.1695, 0.1804, 0.6151], ["O", 0.8455, 0.6556, 0.8287], ["O", 0.4765, 0.748, 0.8703], ["O", 0.1592, 0.317, 0.6015], ["O", 0.8867, 0.4723, 0.7963], ["O", 0.2324, 0.3088, 0.7472], ["O", 0.2258, 0.9823, 0.8666], ["O", 0.0427, 0.3457, 0.8345], ["O", 0.4713, 0.0063, 0.9655], ["Si", 0.3723, 0.9881, 0.8804], ["O", 0.0437, 0.8656, 0.9215], ["Ca", 0.0968, 0.4827, 0.6265], ["O", 0.6614, 0.2481, 0.6614], ["Si", 0.8635, 0.4352, 0.9452], ["N", 0.0716, 0.1829, 0.6989], ["O", 0.3345, 0.6518, 0.6076], ["O", 0.6317, 0.8118, 0.9659], ["O", 0.1731, 0.3315, 0.9692], ["O", 0.026, 0.0309, 0.6046], ["Ca", 0.3649, 0.682, 0.6787], ["Ca", 0.5539, 0.577, 0.823], ["Ca", 0.7255, 0.112, 0.6334], ["O", 0.8753, 0.4452, 0.8526], ["O", 0.6173, 0.1739, 0.777], ["O", 0.2022, 0.4513, 0.6672], ["O", 0.3099, 0.1666, 0.6047], ["N", 0.3358, 0.8884, 0.6826], ["N", 0.7463, 0.8086, 0.8016], ["Ca", 0.3369, 0.9843, 0.6362], ["O", 0.0927, 0.9747, 0.7277], ["O", 0.8675, 0.2006, 0.8753], ["Si", 0.1672, 0.1925, 0.9538], ["O", 0.8464, 0.7068, 0.967], ["Si", 0.4717, 0.8109, 0.9017], ["Si", 0.1894, 0.3311, 0.8335], ["Si", 0.9652, 0.3617, 0.8632], ["O", 0.7491, 0.6797, 0.655], ["O", 0.9489, 0.187, 0.7515], ["O", 0.6315, 0.9512, 0.9072], ["O", 0.8382, 0.6499, 0.603]]}, "structure_after_r2scan": {"lattice_angstrom": [[9.228, 5.328, 0.0], [-9.228, 5.328, 0.0], [0.0, 0.0, 48.109]], "sites_fractional": [["Si", 0.9798, 0.4803, 0.5676], ["Si", 0.1653, 0.8297, 0.5721], ["Si", 0.0016, 0.0012, 0.5692], ["Si", 0.1721, 0.3303, 0.5667], ["Si", 0.3313, 0.6615, 0.5732], ["Si", 0.3362, 0.1625, 0.5687], ["Si", 0.5018, 0.4954, 0.572], ["Si", 0.6687, 0.8432, 0.5713], ["Si", 0.5009, 0.9998, 0.5715], ["Si", 0.686, 0.3298, 0.5671], ["Si", 0.8331, 0.6644, 0.57], ["Si", 0.8343, 0.1866, 0.5673], ["C", 0.16, 0.6586, 0.5593], ["C", 0.3327, 0.9952, 0.5574], ["C", 0.1702, 0.1639, 0.5551], ["C", 0.337, 0.499, 0.5572], ["C", 0.4968, 0.8313, 0.5582], ["C", 0.5074, 0.3301, 0.5584], ["C", 0.6671, 0.6699, 0.5584], ["C", 0.8369, 0.0093, 0.558], ["C", 0.6604, 0.1576, 0.5539], ["C", 0.8324, 0.5039, 0.5538], ["C", 0.9999, 0.8331, 0.5576], ["C", 0.0089, 0.3338, 0.5544], ["Si", 0.1649, 0.6646, 0.5186], ["Si", 0.3333, 0.9986, 0.5179], ["Si", 0.1673, 0.1657, 0.5166], ["Si", 0.3348, 0.5009, 0.5179], ["Si", 0.4988, 0.8325, 0.5185], ["Si", 0.5022, 0.3329, 0.5179], ["Si", 0.6662, 0.6675, 0.5185], ["Si", 0.8337, 0.0021, 0.5178], ["Si", 0.6645, 0.164, 0.516], ["Si", 0.8332, 0.5014, 0.5159], ["Si", 0.0001, 0.8333, 0.518], ["Si", 0.002, 0.3336, 0.516], ["C", 0.1667, 0.5, 0.5043], ["C", 0.3333, 0.8333, 0.5043], ["C", 0.1667, 1.0, 0.5043], ["C", 0.3333, 0.3333, 0.5043], ["C", 0.5, 0.6667, 0.5043], ["C", 0.5, 0.1667, 0.5043], ["C", 0.6667, 0.5, 0.5043], ["C", 0.8333, 0.8333, 0.5043], ["C", 0.6667, 1.0, 0.5043], ["C", 0.8333, 0.3333, 0.5043], ["C", 0.0, 0.6667, 0.5043], ["C", 0.0, 0.1667, 0.5043], ["Si", 0.1667, 0.5, 0.465], ["Si", 0.3333, 0.8333, 0.465], ["Si", 0.1667, 1.0, 0.465], ["Si", 0.3333, 0.3333, 0.465], ["Si", 0.5, 0.6667, 0.465], ["Si", 0.5, 0.1667, 0.465], ["Si", 0.6667, 0.5, 0.465], ["Si", 0.8333, 0.8333, 0.465], ["Si", 0.6667, 1.0, 0.465], ["Si", 0.8333, 0.3333, 0.465], ["Si", 0.0, 0.6667, 0.465], ["Si", 0.0, 0.1667, 0.465], ["C", 0.1667, 0.6667, 0.4518], ["C", 0.3333, 0.0, 0.4518], ["C", 0.1667, 0.1667, 0.4518], ["C", 0.3333, 0.5, 0.4518], ["C", 0.5, 0.8333, 0.4518], ["C", 0.5, 0.3333, 0.4518], ["C", 0.6667, 0.6667, 0.4518], ["C", 0.8333, 0.0, 0.4518], ["C", 0.6667, 0.1667, 0.4518], ["C", 0.8333, 0.5, 0.4518], ["C", 0.0, 0.8333, 0.4518], ["C", 0.0, 0.3333, 0.4518], ["Si", 0.1667, 0.6667, 0.4126], ["Si", 0.3333, 0.0, 0.4126], ["Si", 0.1667, 0.1667, 0.4126], ["Si", 0.3333, 0.5, 0.4126], ["Si", 0.5, 0.8333, 0.4126], ["Si", 0.5, 0.3333, 0.4126], ["Si", 0.6667, 0.6667, 0.4126], ["Si", 0.8333, 0.0, 0.4126], ["Si", 0.6667, 0.1667, 0.4126], ["Si", 0.8333, 0.5, 0.4126], ["Si", 0.0, 0.8333, 0.4126], ["Si", 0.0, 0.3333, 0.4126], ["C", 1.0, 0.5, 0.3996], ["C", 0.1667, 0.8333, 0.3996], ["C", 0.0, 0.0, 0.3996], ["C", 0.1667, 0.3333, 0.3996], ["C", 0.3333, 0.6667, 0.3996], ["C", 0.3333, 0.1667, 0.3996], ["C", 0.5, 0.5, 0.3996], ["C", 0.6667, 0.8333, 0.3996], ["C", 0.5, 1.0, 0.3996], ["C", 0.6667, 0.3333, 0.3996], ["C", 0.8333, 0.6667, 0.3996], ["C", 0.8333, 0.1667, 0.3996], ["Si", 1.0, 0.5, 0.3603], ["Si", 0.1667, 0.8333, 0.3603], ["Si", 0.0, 0.0, 0.3603], ["Si", 0.1667, 0.3333, 0.3603], ["Si", 0.3333, 0.6667, 0.3603], ["Si", 0.3333, 0.1667, 0.3603], ["Si", 0.5, 0.5, 0.3603], ["Si", 0.6667, 0.8333, 0.3603], ["Si", 0.5, 1.0, 0.3603], ["Si", 0.6667, 0.3333, 0.3603], ["Si", 0.8333, 0.6667, 0.3603], ["Si", 0.8333, 0.1667, 0.3603], ["C", 0.1667, 0.6667, 0.3472], ["C", 0.3333, 0.0, 0.3472], ["C", 0.1667, 0.1667, 0.3472], ["C", 0.3333, 0.5, 0.3472], ["C", 0.5, 0.8333, 0.3472], ["C", 0.5, 0.3333, 0.3472], ["C", 0.6667, 0.6667, 0.3472], ["C", 0.8333, 0.0, 0.3472], ["C", 0.6667, 0.1667, 0.3472], ["C", 0.8333, 0.5, 0.3472], ["C", 0.0, 0.8333, 0.3472], ["C", 0.0, 0.3333, 0.3472], ["H", 0.1667, 0.6667, 0.3249], ["H", 0.3333, 0.0, 0.3249], ["H", 0.1667, 0.1667, 0.3249], ["H", 0.3333, 0.5, 0.3249], ["H", 0.5, 0.8333, 0.3249], ["H", 0.5, 0.3333, 0.3249], ["H", 0.6667, 0.6667, 0.3249], ["H", 0.8333, 0.0, 0.3249], ["H", 0.6667, 0.1667, 0.3249], ["H", 0.8333, 0.5, 0.3249], ["H", 0.0, 0.8333, 0.3249], ["H", 0.0, 0.3333, 0.3249], ["Si", 0.9952, 0.4944, 0.0003], ["Si", 0.1576, 0.8268, 0.0004], ["Si", 0.0017, 0.0049, 0.0004], ["Si", 0.1646, 0.3333, 0.0022], ["Si", 0.3307, 0.6664, 0.0018], ["Si", 0.3299, 0.1651, 0.0006], ["Si", 0.4968, 0.4993, 0.001], ["Si", 0.6597, 0.8298, 0.9995], ["Si", 0.4958, 0.0014, 0.9975], ["Si", 0.6708, 0.3407, 0.9989], ["Si", 0.8342, 0.6758, 0.0007], ["Si", 0.8284, 0.1628, 0.9973], ["C", 0.1624, 0.6631, 0.0128], ["C", 0.3278, 0.9968, 0.0119], ["C", 0.167, 0.1682, 0.0145], ["C", 0.3313, 0.4996, 0.0143], ["C", 0.4977, 0.8363, 0.013], ["C", 0.4993, 0.3325, 0.0117], ["C", 0.664, 0.6661, 0.0133], ["C", 0.8295, 0.9969, 0.0115], ["C", 0.6647, 0.1689, 0.0113], ["C", 0.8343, 0.5058, 0.0129], ["C", 0.9999, 0.838, 0.0139], ["C", 0.9957, 0.3295, 0.013], ["Si", 0.1658, 0.6658, 0.0524], ["Si", 0.3322, 0.9992, 0.0519], ["Si", 0.1667, 0.1665, 0.053], ["Si", 0.333, 0.4998, 0.053], ["Si", 0.5001, 0.8347, 0.0521], ["Si", 0.5001, 0.333, 0.052], ["Si", 0.6664, 0.6668, 0.0524], ["Si", 0.8322, 0.9992, 0.0516], ["Si", 0.6664, 0.167, 0.0513], ["Si", 0.8335, 0.501, 0.0522], ["Si", 0.0002, 0.8346, 0.0527], ["Si", 0.9986, 0.3322, 0.0522], ["C", 0.1667, 0.5, 0.0653], ["C", 0.3333, 0.8333, 0.0653], ["C", 0.1667, 1.0, 0.0653], ["C", 0.3333, 0.3333, 0.0653], ["C", 0.5, 0.6667, 0.0653], ["C", 0.5, 0.1667, 0.0653], ["C", 0.6667, 0.5, 0.0653], ["C", 0.8333, 0.8333, 0.0653], ["C", 0.6667, 1.0, 0.0653], ["C", 0.8333, 0.3333, 0.0653], ["C", 0.0, 0.6667, 0.0653], ["C", 0.0, 0.1667, 0.0653], ["Si", 0.1667, 0.5, 0.1047], ["Si", 0.3333, 0.8333, 0.1047], ["Si", 0.1667, 1.0, 0.1047], ["Si", 0.3333, 0.3333, 0.1047], ["Si", 0.5, 0.6667, 0.1047], ["Si", 0.5, 0.1667, 0.1047], ["Si", 0.6667, 0.5, 0.1047], ["Si", 0.8333, 0.8333, 0.1047], ["Si", 0.6667, 1.0, 0.1047], ["Si", 0.8333, 0.3333, 0.1047], ["Si", 0.0, 0.6667, 0.1047], ["Si", 0.0, 0.1667, 0.1047], ["C", 0.1667, 0.6667, 0.1178], ["C", 0.3333, 0.0, 0.1178], ["C", 0.1667, 0.1667, 0.1178], ["C", 0.3333, 0.5, 0.1178], ["C", 0.5, 0.8333, 0.1178], ["C", 0.5, 0.3333, 0.1178], ["C", 0.6667, 0.6667, 0.1178], ["C", 0.8333, 0.0, 0.1178], ["C", 0.6667, 0.1667, 0.1178], ["C", 0.8333, 0.5, 0.1178], ["C", 0.0, 0.8333, 0.1178], ["C", 0.0, 0.3333, 0.1178], ["Si", 0.1667, 0.6667, 0.157], ["Si", 0.3333, 0.0, 0.157], ["Si", 0.1667, 0.1667, 0.157], ["Si", 0.3333, 0.5, 0.157], ["Si", 0.5, 0.8333, 0.157], ["Si", 0.5, 0.3333, 0.157], ["Si", 0.6667, 0.6667, 0.157], ["Si", 0.8333, 0.0, 0.157], ["Si", 0.6667, 0.1667, 0.157], ["Si", 0.8333, 0.5, 0.157], ["Si", 0.0, 0.8333, 0.157], ["Si", 0.0, 0.3333, 0.157], ["C", 1.0, 0.5, 0.17], ["C", 0.1667, 0.8333, 0.17], ["C", 0.0, 0.0, 0.17], ["C", 0.1667, 0.3333, 0.17], ["C", 0.3333, 0.6667, 0.17], ["C", 0.3333, 0.1667, 0.17], ["C", 0.5, 0.5, 0.17], ["C", 0.6667, 0.8333, 0.17], ["C", 0.5, 1.0, 0.17], ["C", 0.6667, 0.3333, 0.17], ["C", 0.8333, 0.6667, 0.17], ["C", 0.8333, 0.1667, 0.17], ["Si", 1.0, 0.5, 0.2093], ["Si", 0.1667, 0.8333, 0.2093], ["Si", 0.0, 0.0, 0.2093], ["Si", 0.1667, 0.3333, 0.2093], ["Si", 0.3333, 0.6667, 0.2093], ["Si", 0.3333, 0.1667, 0.2093], ["Si", 0.5, 0.5, 0.2093], ["Si", 0.6667, 0.8333, 0.2093], ["Si", 0.5, 1.0, 0.2093], ["Si", 0.6667, 0.3333, 0.2093], ["Si", 0.8333, 0.6667, 0.2093], ["Si", 0.8333, 0.1667, 0.2093], ["C", 0.1667, 0.6667, 0.2225], ["C", 0.3333, 0.0, 0.2225], ["C", 0.1667, 0.1667, 0.2225], ["C", 0.3333, 0.5, 0.2225], ["C", 0.5, 0.8333, 0.2225], ["C", 0.5, 0.3333, 0.2225], ["C", 0.6667, 0.6667, 0.2225], ["C", 0.8333, 0.0, 0.2225], ["C", 0.6667, 0.1667, 0.2225], ["C", 0.8333, 0.5, 0.2225], ["C", 0.0, 0.8333, 0.2225], ["C", 0.0, 0.3333, 0.2225], ["H", 0.1667, 0.6667, 0.2447], ["H", 0.3333, 0.0, 0.2447], ["H", 0.1667, 0.1667, 0.2447], ["H", 0.3333, 0.5, 0.2447], ["H", 0.5, 0.8333, 0.2447], ["H", 0.5, 0.3333, 0.2447], ["H", 0.6667, 0.6667, 0.2447], ["H", 0.8333, 0.0, 0.2447], ["H", 0.6667, 0.1667, 0.2447], ["H", 0.8333, 0.5, 0.2447], ["H", 0.0, 0.8333, 0.2447], ["H", 0.0, 0.3333, 0.2447], ["O", 0.1702, 0.834, 0.6057], ["O", 0.3722, 0.8757, 0.7905], ["Si", 0.3896, 0.7206, 0.8439], ["O", 0.5959, 0.8463, 0.7728], ["O", 0.8241, 0.1546, 0.964], ["O", 0.642, 0.3363, 0.8222], ["Ca", 0.6575, 0.679, 0.6249], ["O", 0.4692, 0.906, 0.8536], ["O", 0.91, 0.5962, 0.9292], ["O", 0.0309, 0.0345, 0.9663], ["Ca", 0.2316, 0.9736, 0.7674], ["O", 0.46, 0.0781, 0.8962], ["Si", 0.6961, 0.464, 0.7199], ["O", 0.7382, 0.5399, 0.751], ["O", 0.0975, 0.3693, 0.7238], ["Ca", 0.5857, 0.6351, 0.7511], ["Ca", 0.6382, 0.3254, 0.772], ["O", 0.5199, 0.0275, 0.605], ["Ca", 0.9768, 0.688, 0.7351], ["Si", 0.905, 0.743, 0.8076], ["Si", 0.1679, 0.9903, 0.8386], ["O", 0.886, 0.8206, 0.7004], ["O", 0.0182, 0.7587, 0.783], ["O", 0.6393, 0.5704, 0.7057], ["Si", 0.6612, 0.8291, 0.8036], ["N", 0.8325, 0.3291, 0.5919], ["O", 0.1951, 0.186, 0.6472], ["O", 0.4495, 0.4236, 0.7815], ["O", 0.9728, 0.5116, 0.647], ["Ca", 0.744, 0.4111, 0.6345], ["O", 0.1806, 0.2175, 0.9215], ["Si", 0.106, 0.2324, 0.6688], ["O", 0.6402, 0.7619, 0.6705], ["O", 0.0898, 0.4208, 0.8889], ["O", 0.3328, 0.3923, 0.8466], ["O", 0.8456, 0.4928, 0.7068], ["Si", 0.4795, 0.6518, 0.9554], ["O", 0.4887, 0.5131, 0.9668], ["Ca", 0.879, 0.1768, 0.7898], ["Ca", 0.1599, 0.6383, 0.7939], ["N", 0.2171, 0.6431, 0.8385], ["O", 0.9513, 0.1942, 0.6553], ["O", 0.3396, 0.6563, 0.9678], ["Ca", 0.9238, 0.3676, 0.6826], ["O", 0.6855, 0.8726, 0.6046], ["Si", 0.7401, 0.7018, 0.6831], ["O", 0.1462, 0.1202, 0.8513], ["N", 0.3156, 0.7883, 0.9012], ["O", 0.7454, 0.9829, 0.8194], ["Ca", 0.3038, 0.418, 0.8925], ["Ca", 0.4977, 0.0747, 0.8212], ["O", 0.8135, 0.3267, 0.9216], ["Ca", 0.5334, 0.1054, 0.6982], ["Si", 0.8192, 0.4258, 0.8249], ["Si", 0.2789, 0.3531, 0.7755], ["O", 0.0019, 0.8692, 0.8308], ["O", 0.6938, 0.3745, 0.9649], ["Ca", 0.9851, 0.2681, 0.9287], ["O", 0.1743, 0.2567, 0.8012], ["Ca", 0.0883, 0.6388, 0.8769], ["O", 0.1213, 0.9234, 0.6682], ["N", 0.1886, 0.6636, 0.7341], ["Ca", 0.0006, 0.7295, 0.6394], ["Si", 0.9836, 0.755, 0.9449], ["O", 0.9773, 0.4724, 0.9663], ["Ca", 0.2951, 0.9681, 0.9343], ["Si", 0.2275, 0.5282, 0.7358], ["Si", 0.0775, 0.2045, 0.7306], ["Si", 0.3212, 0.8126, 0.7165], ["Ca", 0.7494, 0.95, 0.8663], ["N", 0.4415, 0.947, 0.7372], ["O", 0.1278, 0.8003, 0.9664], ["O", 0.387, 0.5812, 0.7236], ["Si", 0.0644, 0.9548, 0.6966], ["O", 0.5008, 0.4818, 0.6051], ["O", 0.3113, 0.1649, 0.9656], ["O", 0.2356, 0.4811, 0.7695], ["O", 0.5109, 0.7198, 0.8218], ["Si", 0.5064, 0.9408, 0.7685], ["O", 0.5763, 0.2975, 0.7248], ["Ca", 0.6444, 0.0927, 0.9283], ["O", 0.2793, 0.0541, 0.8131], ["O", 0.4445, 0.6258, 0.9225], ["Si", 0.1723, 0.1658, 0.6145], ["O", 0.864, 0.5969, 0.8271], ["O", 0.4501, 0.6686, 0.872], ["O", 0.1617, 0.3042, 0.6015], ["O", 0.888, 0.3973, 0.7974], ["O", 0.2275, 0.2427, 0.7491], ["O", 0.2307, 0.9253, 0.8627], ["O", 0.0342, 0.2798, 0.8402], ["O", 0.4818, 0.0027, 0.9641], ["Si", 0.372, 0.9314, 0.879], ["O", 0.0565, 0.8726, 0.9215], ["Ca", 0.1285, 0.467, 0.6278], ["O", 0.6798, 0.2105, 0.6624], ["Si", 0.8404, 0.4396, 0.9452], ["N", 0.0845, 0.1308, 0.699], ["O", 0.3203, 0.6481, 0.6065], ["O", 0.6256, 0.7985, 0.9655], ["O", 0.1663, 0.3177, 0.9679], ["O", 0.024, 0.0224, 0.6039], ["Ca", 0.3985, 0.638, 0.6777], ["Ca", 0.5525, 0.5072, 0.8239], ["Ca", 0.7271, 0.0669, 0.6341], ["O", 0.8782, 0.3939, 0.8545], ["O", 0.6211, 0.1056, 0.7799], ["O", 0.1964, 0.4097, 0.67], ["O", 0.3123, 0.157, 0.6033], ["N", 0.3603, 0.8401, 0.6831], ["N", 0.7441, 0.7316, 0.7999], ["Ca", 0.3386, 0.955, 0.6372], ["O", 0.1338, 0.9264, 0.7246], ["O", 0.8619, 0.1638, 0.8838], ["Si", 0.1742, 0.1799, 0.9535], ["O", 0.8505, 0.7136, 0.9672], ["Si", 0.4558, 0.7556, 0.9013], ["Si", 0.18, 0.2679, 0.835], ["Si", 0.9629, 0.3125, 0.8676], ["O", 0.775, 0.6242, 0.6582], ["O", 0.9417, 0.1212, 0.7504], ["O", 0.6146, 0.8926, 0.9048], ["O", 0.8316, 0.6417, 0.6034]]}, "definitions": "The barrier for holes is the channel's valence edge less the insulator's, and that for electrons is the insulator's conduction edge less the channel's. By our own rule, the glass's valence edge passes over one filled level for every 20 anions, which in oxides usually puts it 0.2 to 0.7 eV under the highest, and with nitrogen can put it further. Its conduction edge passes over up to as many empty levels that are spread over fewer than ten atoms.", "run_times": ["r²SCAN and HSE06 on the channel's crystal (8 atoms): 8 s on 16 vCPUs (Intel Xeon).", "melt, quench and vibrations of the glass with PET-MAD, 6 runs (117 atoms): 1,883 to 2,246 s each on 4 vCPUs (AMD EPYC).", "r²SCAN relaxation of the glass in the DFT code, 6 runs (117 atoms): 267 to 986 s each on 16 vCPUs (Intel Xeon).", "levels of the glass in the DFT code, once with HSE06 and twice with dielectric-dependent PBE0, 6 runs (117 atoms): 389 to 621 s each on 16 vCPUs (Intel Xeon).", "melt and quench of the insulator on the channel with PET-MAD, 10 runs (291 atoms): 505 to 1,709 s each on 16 vCPUs (AMD EPYC, Intel Xeon).", "r²SCAN relaxation of the stack in the DFT code, 10 runs (387 atoms): 194 to 575 s each on 16 vCPUs (Intel Xeon)."]}